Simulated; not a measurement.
{"formula": "As", "space_group": "R-3m", "property": "relaxed structure and ground state", "method": {"name": "LAK", "program": "VASP 6.6.1", "in_general": "The crystal is relaxed with density functional theory in VASP, a plane-wave PAW code, using LAK, a meta-GGA functional, with spin. DFT starts from a learned potential's guess (PET-MAD or PET-OMat) where that lies near the starting structure, and from the starting structure too where the guess goes far. A few collinear magnetic orders are tried wherever a moment survives, and the relaxation keeps the starting symmetry unless such an order lowers it. All this is at 0 K, for perfectly ordered crystals, without zero-point energy, spin–orbit coupling, a Hubbard U or long-range dispersion forces. VASP gives the energies, forces and stresses, and our own optimiser moves the atoms and the cell, with the stress corrected for the finite cutoff."}, "notes": ["Formation energy: 0.000 eV per atom, from grey As (space group R-3m)."], "structure": {"cell": {"a": 3.648, "c": 15.305}, "sites": [["As", "6c", 0, 0, 0.2112]], "relaxed_in": "LAK", "starting_structure": "a measured one from the Crystallography Open Database", "before_relaxation": {"space_group": "R-3m", "cell": {"a": 3.76, "c": 10.547}, "sites": [["As", "6c", 0, 0, 0.2271]]}}, "values": {"volume_Å3_per_atom": 29.39, "density_g_per_cm3": 4.23, "formation_energy_eV_per_atom": 0.0, "band_gap_eV": 0.66, "least_direct_gap_eV": 1.05, "magnetic_order": "none"}, "measured": ["Measured at 299 K: a = 3.760 Å and c = 10.547 Å (Schiferl and Barrett, Journal of Applied Crystallography, 1969; COD 9009652). The relaxed volume is 36.6% larger. In the measured cell, the relaxed fractional coordinates put every atom within 0.17 Å of its measured place."], "notes_on_the_results": {"notes": ["Relaxed As: space group R-3m, 2 atoms in the primitive cell, 29.39 Å³ per atom, 4.23 g/cm³", "Neighbours: As has 3 As at 2.51 Å.", "The strongest bonds, judged by their lengths, form layers, and the shortest contact between those is As–As at 4.29 Å.", "DFT ends in this structure both from the starting structure and from a learned potential's guess.", "Magnetism: no moments survive from a start with parallel spins.", "Band gap (LAK): 0.66 eV, indirect, from the zone-boundary point k = (0, 0, 1.5) to a point near k = (0.35, 0, 0.37). The least direct gap is 1.05 eV, at the zone-boundary point k = (0, 0, 1.5). Here k is in the reciprocal axes of the conventional cell."]}, "run_times": {"this_calculation": ["VASP, LAK single point, 2 runs (2 atoms, spin-polarised, light settings): 21 s (100 k-points) and 23 s (108 k-points) on 4 vCPUs (Intel Xeon).", "The learned potential PET-OMat, finite-difference Hessian to precondition DFT's relaxation, 8 runs (2 atoms): 7 to 10 s each on 4 vCPUs (AMD EPYC), summing to 72 s.", "VASP, LAK relaxation, 8 runs (2 atoms): from 52 s (196 k-points, 3 steps) to 2.2 min (100 k-points, 9 steps) on 4 vCPUs (Intel Xeon), summing to 10 min.", "VASP, LAK single point with band energies (2 atoms, 320 k-points, bands at 229 k-points): 86 s on 4 vCPUs (Intel Xeon).", "Together these used 53 vCPU-minutes."]}}